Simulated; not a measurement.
{"step": "Ir(MeCp)(cod)* → Ir(cyclo[C(CH2)CHCHCHCH])(cod)* + H*", "abbreviations": {"MeCp": "methylcyclopentadienyl, C6H7", "cod": "1,5-cyclooctadiene, C8H12"}, "face": "Ir(211)", "about": "Part of a network of reactions for the thermal atomic layer deposition of Ir on itself. The slab was cut from the crystal at rev-vdW-DF2's lattice (a = 3.859 Å), and is 8.5 Å thick, with its lowest 50% of atoms held. It has (111) terraces three atoms wide, between (100) steps. In rev-vdW-DF2's tests of this slab with Cl, CO and an adatom, a finer k-mesh than the energies' moved an energy of adsorption by up to 0.008 eV (0.4%), a wider cell (where the site was the same) by 0.009 eV (0.5%), and more held layers by 0.02 eV (1.2%), where the percentages are of those energies' mean size.", "method": "Plane-wave PAW DFT in our DFT code. rev-vdW-DF2 made the structures and vibrations, from starts that learned potentials proposed, and r²SCAN+rVV10, optB88-vdW and RPBE are single points on those structures. optB88-vdW is close kin to rev-vdW-DF2, so their agreement shows little, and RPBE has no dispersion, so it binds large fragments too weakly. A star marks what is adsorbed. Each fragment is alone in its cell on a clean face, where a film that grows is crowded and rough. Energies are electronic, with no zero-point energy unless they say so. The slab is Ir120, with its lowest 60 atoms held, in a cell of 1.82 nm² by 27.5 Å, with a dipole correction. Its k-mesh is 2×2 shifted for structures and 2×2 shifted for energies, which are extrapolated from a Gaussian smearing of 0.2 eV. Each energy had a search for lower electronic states. rev-vdW-DF2's also tested for a magnet, and the other methods have spin only where it found one. Wavenumbers are with the slab held still, so by the reduced mass the stretch of a bond to one of its atoms is too low, by up to about half where that atom is much the lighter. Reactants and products are each at their lowest found, and apart, from runs that aren't among those timed here. For a metal complex that any cycle doses, a whole silane, H2, O2, O3 and N2O, that is only among the forms in which it lands from the gas. Free molecules and solids were relaxed in rev-vdW-DF2 too, in cells and meshes of their own, and each method has one cutoff for them and the slab. Atoms count as bonded within 1.22 times the sum of their covalent radii plus 0.1 Å, and hollows of different stacking aren't told apart.", "search": "The learned potential PET-MAD began 18 scans and 40 guesses with the bonds half made, and refined the lowest, which it also tried at 24 other places. Another learned potential climbed from 32 copies of the lowest tops. DFT tried 1 of the lowest paths, and a lower one may exist. Moves between sites and conformers are taken to be faster than the step. One calculator jumped between all these structures, which is the likely cause of any warning on its trajectory's energy.", "known_errors": ["Against 15 barriers of small molecules on Ru, Rh, Ir and NiAl, derived from measurements (three are those of functionals that match molecular beams, one of them RPBE), the mean absolute error was 0.41 eV (46% of the mean size) in rev-vdW-DF2, 0.50 (55%) in r²SCAN+rVV10, 0.35 (39%) in optB88-vdW and 0.16 (18%) in RPBE. On average rev-vdW-DF2 put the 7 from the gas 0.56 eV (77%) too low, the 5 splittings on the surface 0.29 eV (31%) too low and the 3 recombinations 0.28 eV (22%) too high. In rev-vdW-DF2, 29 differences between them of over 0.2 eV (0.87 on average) were 58% off, and 86% had the right sign. So rev-vdW-DF2 missed our pass mark (0.2 eV and 25%, with differences under 50% off and 85% right in sign). RPBE met it. Trends between faces are barely tested. No measured case had a halogen, a precursor or a large ligand, or was on Mo or a silicide.", "In all 26 whole reactions that were checked against tabulated enthalpies (of metal halides, carbonyls and RuO₄), all four methods put the way from the gaseous precursor to the film too far uphill, by a mean 1.6 to 1.9 eV a molecule (47% to 57% of the mean size). Their spread doesn't show this error, and how it's shared among the steps is unknown.", "A random 162 steps were searched again on PET-MAD alone, about three times as hard and from another seed. In rev-vdW-DF2 its top was over 0.1 eV lower (about 14% of a typical barrier) in 24, and that much higher in 11. Only 10 of the lower ones were converged saddles that lead to the products, and those were at most 0.5 eV lower.", "As a test of the program alone, VASP made r²SCAN+rVV10 single points on the same structures for 1099 steps of smaller fragments without spin. Its barriers differed from our DFT code's by a mean 0.004 eV (0.6% of their mean size), and by at most 0.03."], "outcome": "The top is a saddle that was converged on DFT's forces, with a negative curvature along its mode. DFT relaxations from its two sides gave the structures before and after it. Those could stop at 0.05 eV/Å, so either may be a shelf and no true minimum.", "top_above_the_reactants_eV": {"rev-vdW-DF2": 0.5, "r²SCAN+rVV10": 0.44, "optB88-vdW": 0.66, "RPBE": 0.62, "range": "0.22 eV, 40% of their mean size (0.22 eV without RPBE)"}, "top_above_the_free_molecule_eV": {"rev-vdW-DF2": -3.87, "r²SCAN+rVV10": -4.63, "optB88-vdW": -3.58, "RPBE": -0.51, "range": "4.12 eV, 131% of their mean size (1.05 eV without RPBE)", "signs": "agree"}, "reaction_energy_eV": {"rev-vdW-DF2": -1.01, "r²SCAN+rVV10": -1.21, "optB88-vdW": -0.88, "RPBE": -0.77, "range": "0.44 eV, 45% of their mean size (0.33 eV without RPBE)", "signs": "agree"}, "rates": {"about": "By transition-state theory, at kT/h over the highest in free energy of the top and the two sides, with no tunnelling, diffusion or count of equivalent paths. Where two fragments meet, a constant is per site, and is to be multiplied by both coverages. The adsorbate's atoms vibrate harmonically on a rigid slab, with imaginary modes and those under 50 cm⁻¹ raised to that, which understates the entropy of what is loosely bound.", "°C": [200, 300, 400], "forward": {"rev-vdW-DF2_zero_point_change_to_the_top_eV": -0.14, "rev-vdW-DF2_prefactor_over_the_top_at_300_°C_per_s": "3.8e+12", "log10_rate_constant_per_s": {"rev-vdW-DF2": [8.8, 9.5, 10.0], "r²SCAN+rVV10": [9.3, 9.9, 10.4], "optB88-vdW": [7.0, 8.0, 8.8], "RPBE": [7.5, 8.4, 9.1], "range": [2.3, 1.9, 1.6], "range_without_RPBE": [2.3, 1.9, 1.6]}}, "backward": {"rev-vdW-DF2_zero_point_change_to_the_top_eV": -0.05, "rev-vdW-DF2_prefactor_over_the_top_at_300_°C_per_s": "8.0e+12", "log10_rate_constant_per_s": {"rev-vdW-DF2": [-2.7, 0.1, 2.1], "r²SCAN+rVV10": [-4.3, -1.2, 0.9], "optB88-vdW": [-3.1, -0.2, 1.8], "RPBE": [-1.5, 1.1, 2.9], "range": [2.8, 2.3, 2.0], "range_without_RPBE": [1.6, 1.3, 1.2]}}, "from_the_gas": {"about": "Of an ideal gas that is trapped at every collision, and then either leaves or takes this step, on 15 sites a nm².", "collisions_per_site_and_s_at_10_Pa": [4100.0, 3800.0, 3500.0], "log10_chance_per_collision": {"rev-vdW-DF2": [0.0, 0.0, 0.0], "r²SCAN+rVV10": [0.0, 0.0, 0.0], "optB88-vdW": [0.0, 0.0, 0.0], "RPBE": [-0.3, -1.2, -2.0], "range": [0.3, 1.2, 2.0], "range_without_RPBE": [0.0, 0.0, 0.0]}}}, "in_rev-vdW-DF2": {"apart": {"Ir(MeCp)(cod)*": "Ir to 4 Ir; C to 1 Ir (×6)", "Ir(cyclo[C(CH2)CHCHCHCH])(cod)*": "Ir to 5 Ir; C to 1 Ir (×6)", "H*": "H to 2 Ir"}, "along_the_path": {"before": {"eV_against_the_top_on_the_structures_mesh": -0.24, "parting_C2–H3_Å": 1.1, "bonded": "Ir to 5 Ir; C to 1 Ir (×6)"}, "top": {"eV_against_the_top_on_the_structures_mesh": 0.0, "parting_C2–H3_Å": 1.44, "bonded": "Ir to 5 Ir; C to 1 Ir (×7); H to 1 Ir"}, "after": {"eV_against_the_top_on_the_structures_mesh": -0.93, "parting_C2–H3_Å": 2.64, "bonded": "Ir to 5 Ir; C to 1 Ir (×7); H to 2 Ir"}}, "at_the_top": {"bonds_to_the_slab_Å": {"Ir1–Ir(s)": [2.66, 2.72, 2.76, 2.82, 2.85], "C2–Ir(s)": [2.35], "H3–Ir(s)": [1.65], "C6–Ir(s)": [2.19], "C9–Ir(s)": [2.12], "C11–Ir(s)": [2.19], "C13–Ir(s)": [2.17], "C17–Ir(s)": [2.24], "C25–Ir(s)": [2.14]}, "own_bonds_Å": {"C2–C6": 1.5, "Ir1–C7": 2.31, "C6–C7": 1.54, "C7–C9": 1.52, "C9–C11": 1.52, "C6–C13": 1.45, "C11–C13": 1.48, "Ir1–C15": 2.13, "Ir1–C17": 2.31, "C15–C17": 1.46, "C17–H18": 1.16, "C17–C19": 1.53, "C19–C22": 1.55, "C22–C25": 1.52, "Ir1–C27": 2.17, "C25–C27": 1.5, "C27–C29": 1.55, "C15–C32": 1.51, "C29–C32": 1.55}, "bader_charge_e": -0.19, "bader_charges_e": {"Ir1": 0.32, "C2": -0.08, "C6": -0.07, "C7": -0.11, "C9": -0.09, "C11": -0.1, "C13": -0.11, "C15": -0.07, "C17": -0.22, "C19": 0.04, "C22": 0.04, "C25": -0.1, "C27": -0.08, "C29": 0.03, "C32": 0.05}, "work_function_eV": {"clean": 5.53, "with_it": 4.37}, "d_band_centre_of_the_bonded_atoms_when_clean_eV": -2.06, "largest_move_of_a_slab_atom_Å": 0.14, "wavenumbers_cm-1": "760i 65 80 99 105 118 135 141 167 211 219 226 255 275 283 332 342 365 371 402 413 437 449 467 513 531 551 563 586 657 663 680 698 756 770 786 793 798 802 810 836 845 849 895 913 924 937 947 965 971 985 989 1001 1005 1045 1052 1070 1097 1115 1127 1138 1143 1170 1179 1186 1191 1202 1205 1231 1242 1253 1260 1291 1296 1304 1326 1328 1336 1390 1420 1431 1436 1458 2018 2211 2887 2901 2906 2923 2929 2947 2953 2957 2958 2963 2977 2981 2989 3006 3016 3058 3063", "structure_Å": "Ir1 0.00 0.00 0.99; C2 3.53 1.52 2.21; H3 4.48 2.44 1.64; H4 2.57 2.02 2.37; H5 4.17 1.66 3.10; C6 3.41 0.08 1.85; C7 2.05 -0.65 1.83; H8 1.74 -0.66 2.89; C9 2.47 -2.06 1.43; H10 1.78 -2.87 1.71; C11 3.92 -2.27 1.85; H12 4.13 -3.06 2.59; C13 4.45 -0.91 2.09; H14 5.36 -0.72 2.65; C15 -0.22 1.40 2.57; H16 0.28 2.34 2.32; C17 -1.60 1.25 2.09; H18 -1.92 2.25 1.60; C19 -2.70 0.68 3.00; H20 -2.41 0.91 4.04; H21 -3.61 1.27 2.80; C22 -3.05 -0.82 2.88; H23 -3.99 -0.94 2.31; H24 -3.27 -1.20 3.90; C25 -1.97 -1.69 2.26; H26 -2.18 -2.76 2.46; C27 -0.56 -1.33 2.61; H28 0.08 -2.21 2.46; C29 -0.29 -0.68 4.00; H30 0.51 -1.25 4.50; H31 -1.18 -0.81 4.64; C32 0.10 0.81 3.93; H33 -0.40 1.39 4.73; H34 1.18 0.94 4.11; Ir(s) 0.25 -1.21 -1.37; Ir(s) -0.29 1.53 -1.37; Ir(s) 2.08 0.62 -0.71; Ir(s) -2.48 1.06 0.05; Ir(s) -1.97 -1.65 0.12; Ir(s) 3.96 2.40 0.07; Ir(s) 4.54 -0.27 0.02; Ir(s) 2.68 -2.09 -0.68; Ir(s) 5.03 -2.98 0.10"}}, "notes": ["Whatever has over nine atoms other than H is in a wider cell than the rest. Each energy is taken against its own cell's clean slab."], "doubts": ["Some of these results are doubtful; see the notes after them."], "notes_on_the_results": {"doubts": ["Ir(MeCp)(cod)* has a ring that lies on the slab, and holds its Ir by only one carbon, so it's well on the way to splitting.", "Ir(cyclo[C(CH2)CHCHCHCH])(cod)* has a ring that lies on the slab, and holds its Ir by only one carbon, so it's well on the way to splitting."]}, "run_times": ["a search for a fragment's poses with the learned potential PET-MAD (154 atoms): 2,899 s on 16 vCPUs (Intel Xeon).", "a search for a step's saddles with the learned potential PET-MAD (154 atoms): 2,458 s on 16 vCPUs (Intel Xeon).", "rev-vdW-DF2 search for a saddle and its ends in our DFT code, with the learned potential PET-MAD choosing the steps (154 atoms): 1,881 s on 16 vCPUs (AMD EPYC).", "rev-vdW-DF2 relaxation of a slab in our DFT code (120 atoms): 117 s on 16 vCPUs (AMD EPYC).", "rev-vdW-DF2 single point on a slab in our DFT code, with a search for lower electronic states, 3 runs (120 to 154 atoms): 104 to 1,701 s each on 16 vCPUs (AMD EPYC, Intel Xeon).", "r²SCAN+rVV10 single point on a slab in our DFT code, with a search for lower electronic states, 2 runs (120 to 154 atoms): 311 to 325 s each on 16 vCPUs (AMD EPYC).", "optB88-vdW single point on a slab in our DFT code, with a search for lower electronic states, 2 runs (120 to 154 atoms): 90 to 120 s each on 16 vCPUs (AMD EPYC).", "RPBE single point on a slab in our DFT code, with a search for lower electronic states, 2 runs (120 to 154 atoms): 76 to 135 s each on 16 vCPUs (AMD EPYC, Intel Xeon).", "searches for saddles and their ends with a learned potential, and not DFT (154 atoms): 32 s on one shared H100.", "rev-vdW-DF2 force constants of an adsorbate by finite differences in our DFT code, 6 runs (154 atoms): 1,257 to 4,973 s each on 16 vCPUs (AMD EPYC, Intel Xeon)."]}